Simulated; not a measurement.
{"formula": "TiO2", "space_group": "P4_2/mnm", "property": "relaxed structure and ground state", "method": {"name": "MS2", "program": "VASP 6.6.1", "in_general": "The crystal is relaxed with density functional theory in VASP, a plane-wave PAW code, using MS2, a meta-GGA functional, with spin. DFT starts from a learned potential's guess (PET-MAD or PET-OMat) where that lies near the starting structure, and from the starting structure too where the guess goes far. A few collinear magnetic orders are tried wherever a moment survives, and the relaxation keeps the starting symmetry unless such an order lowers it. All this is at 0 K, for perfectly ordered crystals, without zero-point energy, spin–orbit coupling, a Hubbard U or long-range dispersion forces. VASP gives the energies, forces and stresses, and our own optimiser moves the atoms and the cell, with the stress corrected for the finite cutoff. In our tests, runs on one structure settled in states up to 0.17 eV per atom apart, and volumes were up to 8% too small."}, "values": {"volume_Å3_per_atom": 10.42, "density_g_per_cm3": 4.24, "formation_energy_eV_per_atom": -3.171, "band_gap_eV": 2.2, "least_direct_gap_eV": 2.2, "magnetic_order": "none"}, "structure": {"cell": {"a": 4.6, "c": 2.954}, "sites": [["Ti", "2a", 0, 0, 0], ["O", "4f", 0.3048, 0.3048, 0]], "relaxed_in": "MS2", "starting_structure": "a measured one from the Crystallography Open Database", "before_relaxation": {"space_group": "P4_2/mnm", "cell": {"a": 4.592, "c": 2.957}, "sites": [["Ti", "2a", 0, 0, 0], ["O", "4f", 0.305, 0.305, 0]]}}, "measured": ["Measured at 300 K: a = 4.592 Å and c = 2.957 Å (Swope et al., American Mineralogist 80, 448, 1995; COD 9001681). The relaxed volume is 0.2% larger. In the measured cell, the relaxed fractional coordinates put every atom within 0.01 Å of its measured place."], "notes_on_the_results": {"notes": ["Relaxed TiO₂: space group P4_2/mnm, 6 atoms in the primitive cell, 10.42 Å³ per atom, 4.24 g/cm³", "Neighbours: Ti has 6 O (4 at 1.95 and 2 at 1.98 Å) [TiO₆ octahedron, angles 81 to 99°]. O has 3 Ti (2 at 1.95 and 1 at 1.98 Å). The shortest Ti–Ti distance is 2.95 Å.", "Formation energy: −3.171 eV per atom, from hcp Ti (space group P6_3/mmc) and O₂ molecules.", "Magnetism: no moments survive from a start with parallel spins.", "Band gap (MS2): 2.20 eV, direct, at Γ."]}, "run_times": {"this_calculation": ["VASP, MS2 single point, 2 runs (6 atoms): 57 s (300 k-points) and 63 s (72 k-points, spin-polarised, light settings) on 4 vCPUs (AMD EPYC).", "The learned potential PET-OMat, finite-difference Hessian to precondition DFT's relaxation (6 atoms): 11 s on 4 vCPUs (AMD EPYC).", "VASP, MS2 relaxation (6 atoms, 72 k-points, 3 steps): 84 s on 4 vCPUs (AMD EPYC).", "VASP, MS2 single point with band energies (6 atoms, 144 k-points, bands at 123 k-points): 3.1 min on 4 vCPUs (AMD EPYC).", "Together these used 27 vCPU-minutes."]}}